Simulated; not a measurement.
{"formula": "SrS3", "space_group": "P-42_1m", "property": "point defect", "of": {"defect": "F on S's site", "site": ["S", "4e", 0.1846, 0.6846, 0.4734]}, "method": {"name": "HSE06 supercell at one k-point, with the atoms held where r²SCAN left them after a search in PBEsol, and corrected for its size", "program": "VASP 6.6.1, with our DFT code for the band gap and the permittivities, and pydefect 0.10.1 for the correction", "known_error": "Twenty donors' levels were 0.13 eV from measured ones on average, but the eight deeper than 0.1 eV were 0.3 off and the worst 1.2."}, "notes": ["Charges from +1 to −1 were calculated, in a supercell of 48 atoms whose images lie 9.5 Å apart. There, at one mean-value k-point, away from Γ, VASP relaxed eleven defect structures with PBEsol, and then, with r²SCAN, the best at each charge that the defect held. A relaxation stops, often at its first step in the second functional, once it is predicted to gain under 4 meV more in the first or 8 meV in the second, and that gain is counted. One that runs out of steps may have up to 50 meV left. The size correction (after Kumagai and Oba) uses a static permittivity of 11.3 to 14.2 by axis. Of two sites it is on the one that is lowest at a charge of +1, by 1.21 eV in PBEsol. Its other charges were started only there, and on another site its levels may differ.", "Only the nearest neighbours are listed, so longer bonds may be left out.", "The remaining notes are on the crystal's structure and ground state.", "The gap in r²SCAN is typically 20 to 30% too narrow, by our tests."], "caution": "Some of these results are doubtful; see the notes after them.", "structure": {"cell": {"a": 6.752, "c": 3.961}, "sites": [["Sr", "2a", 0, 0, 0], ["S", "2c", 0, 0.5, 0.1936], ["S", "4e", 0.1846, 0.6846, 0.4734]], "relaxed_in": "r²SCAN", "starting_structure": "a calculated one from the Materials Cloud three-dimensional crystals database, as copied in the data set Massive Atomic Diversity"}, "values": {"host_band_gap_eV": 2.59, "stable_charges": [1, 0, -1], "transition_levels": [{"charges": "+1/0", "above_valence_band_eV": 0.49, "below_conduction_band_eV": 2.1}, {"charges": "0/-1", "above_valence_band_eV": 0.87, "below_conduction_band_eV": 1.71}]}, "ground_state": {"method": "r²SCAN", "program": "our DFT code", "energy_above_hull_meV_per_atom": 40, "magnetic_order": "none"}, "notes_on_the_results": {"notes": ["VASP then ran HSE06 on three of the defect's structures and on the perfect cell, with the atoms held. Those are the states that were stable in r²SCAN or might become so, and the hybrid hasn't tested any other charge. The valence-band top is the perfect cell's highest level, moved by r²SCAN's step from its k-point to the true top, and the gap of 2.6 eV is HSE06's by our DFT code.", "As the Fermi level rises through the gap, the defect's charge goes from +1 to 0, then −1. (+1/0) lies 0.49 eV above the valence-band top and 2.10 eV below the conduction-band bottom. (0/−1) lies 0.87 eV above the valence-band top and 1.71 eV below the conduction-band bottom.", "Counting from the valence-band top, the study from r²SCAN's energies, in the same gap, has (+1/0) at 0.45 eV; (0/−1) at 0.92 eV.", "At a charge of +1, it has 2 Sr at 2.41 Å and 1 S at 2.68 Å, where S had 1 S at 2.08 Å, and lies 0.8 Å off the site, and one S atom has moved 0.8 Å away from the defect's site. At a charge of 0, with one unpaired electron and 81% of the atoms' spin on two S, it has 2 Sr at 2.38 Å and 1 S at 2.66 Å, where S had 1 S at 2.08 Å, and lies 0.9 Å off the site. At a charge of −1, it has 2 Sr at 2.37 Å and 1 S at 2.75 Å, where S had 1 S at 2.08 Å (of which 1 S is now 3.16 Å away), and lies 1.2 Å off the site.", "HSE06 often makes so wide a gap too narrow, by a few tenths of an eV or, in the widest, by over 2 eV, so levels may lie further from one edge or both than is given, and one just inside the true gap may be missed.", "The remaining notes are on the crystal's structure and ground state.", "Another structure of this formula, one from the Materials Project in space group Aea2, lies 7 meV per atom below the crystal."]}, "run_times": {"this_property": ["Our DFT code, r²SCAN single point (8 atoms, 48 k-points): 5 s on 4 vCPUs (AMD EPYC).", "Our DFT code, HSE06 single point with band energies (8 atoms, 54 k-points, bands at 3 k-points): 29 s on 16 vCPUs (AMD EPYC).", "Our DFT code, r²SCAN single point with band energies (8 atoms, 108 k-points, bands at 4 k-points): 8 s on 4 vCPUs (AMD EPYC).", "Our DFT code, r²SCAN DFPT Γ-point phonons, permittivity and Born charges with their ground state (8 atoms, 80 k-points, further k-points of its own for the field's response): 18 s on 16 vCPUs (AMD EPYC).", "pydefect, finite-size charge corrections, 12 runs: 2 to 3 s each on 4 vCPUs, summing to 25 s.", "Its runs, timed or not, include those on the perfect crystal, and the semilocal search for the defect's structures."]}}